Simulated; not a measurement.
{"formula": "TaVB3", "space_group": "Cmcm", "property": "electric field gradients and quadrupole couplings", "method": {"name": "r²SCAN", "program": "dft", "known_error": "In our tests on 74 crystals, 83 quadrupole couplings of various elements lay typically 10% from the measured ones, and within 25% four times in five, though small ones can be far off."}, "notes": ["The gradients are for atoms at rest. Vzz is the tensor's principal value of largest size. A coupling is the size of eQVzz/h, for the isotope's tabulated quadrupole moment Q (Stone, IAEA, INDC(NDS)-0833, 2021). A site's number counts its element's sites in the structure's order.", "Spin–orbit coupling is left out, which can move the gradients at and beside Ta. In our tests it moved some heavy elements' by next to nothing, and Bi's in Bi₂Se₃ by over half."], "caution": "Some of these results are doubtful; see the notes after them.", "values": {"sites": {"Ta": {"Vzz_1e21_V_per_m2": 8.03, "asymmetry": 0.37, "isotope": "181Ta", "quadrupole_coupling_size_MHz": 616, "highest_NQR_line_MHz": 130}, "V": {"Vzz_1e21_V_per_m2": -2.51, "asymmetry": 0.21, "isotope": "51V", "quadrupole_coupling_size_MHz": 3.15, "highest_NQR_line_MHz": 0.673}, "B1": {"Vzz_1e21_V_per_m2": -0.26, "asymmetry": 0.55, "Vzz_axis": "along a", "isotope": "11B", "quadrupole_coupling_size_MHz": 0.255, "highest_NQR_line_MHz": 0.134}, "B2": {"Vzz_1e21_V_per_m2": 0.14, "asymmetry": 0.72, "Vzz_axis": "along b (towards a neighbouring B)", "isotope": "11B", "quadrupole_coupling_size_MHz": 0.14, "highest_NQR_line_MHz": 0.076}, "B3": {"Vzz_1e21_V_per_m2": -0.06, "asymmetry": 0.93, "Vzz_axis": "along a", "isotope": "11B", "quadrupole_coupling_size_MHz": 0.057, "highest_NQR_line_MHz": 0.032}}}, "structure": {"cell": {"a": 3.191, "b": 18.712, "c": 3.049}, "sites": [["Ta", "4c", 0, 0.0726, 0.25], ["V", "4c", 0, 0.7948, 0.25], ["B", "4c", 0, 0.3779, 0.25], ["B", "4c", 0, 0.4759, 0.25], ["B", "4c", 0, 0.6729, 0.25]], "relaxed_in": "r²SCAN", "starting_structure": "a calculated one from the Alexandria database"}, "ground_state": {"method": "r²SCAN", "program": "dft", "energy_above_hull_meV_per_atom": 19, "magnetic_order": "none"}, "notes_on_the_results": {"notes": ["By Löwdin's projections, B1's p orbital along the axis of Vzz holds 0.95 electrons, and the two across it 0.85 each on average; B2's p orbital along the axis of Vzz holds 0.85 electrons, and the two across it 0.90 each on average; B3's p orbital along the axis of Vzz holds 0.93 electrons, and the two across it 0.89 each on average. These counts move charge from anions to cations, so they compare only between sites with like neighbours, and to about 0.03 electron. In our tests an imbalance of under 0.2 electron followed the gradient poorly.", "At Ta and V, a coarser mesh of k-points may change the gradient by up to a quarter, or by 0.04 × 10²¹ V/m² where it is small.", "Where the asymmetry is near 1, Vzz's sign and axis say little."]}, "run_times": {"this_property": ["r²SCAN single point with electric field gradients, 2 runs (10 atoms): 8 s (2,080 k-points) and 12 s (4,104 k-points) on 16 vCPUs (AMD EPYC).", "r²SCAN single point (10 atoms, 960 k-points): 20 s on 4 vCPUs (AMD EPYC).", "Together these used 6.7 vCPU-minutes."]}}